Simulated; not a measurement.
{"formula": "NiPdRhS4", "space_group": "Imma", "property": "orbital make-up of the electronic states", "method": {"name": "r²SCAN, with Löwdin's projections of the states", "program": "our DFT code", "known_error": "In our tests on 61 crystals, our DFT code and VASP agreed within 0.05 eV on a centre and 1 point on a share nine times in ten, but another choice of orbitals often changes a share by 10 to 60% of itself, and typically moves a centre by 0.1 eV, or by 0.3 for an early metal's d and 0.7 for a metal's p."}, "notes": ["Our DFT code projects the states on free atoms' orbitals, made orthogonal by Löwdin's method, and our own script averages over energy, so counts and shares are approximate.", "A shell's centre is the mean energy of the middle 80% of its filled states, over all its element's atoms, and its marks are the means around their 10% and 90% points. Its count includes its share of the bonds, so a formally empty shell has one too.", "Energies are from the Fermi level, and states are counted down to −12 eV, or −17 for S 3p. A shell may have gaps between its marks, so its centre is a mean and needn't be a level. Weight in a distant band can pull a mark far out, and the centre too.", "Densities of states are of both spins, and are converged to about 5%, except beside narrow peaks and in dips. Those at the Fermi level are averaged over about 0.1 eV, so beside a steep edge they take in its tail.", "The rest of the states lies in shells that aren't named, such as most elements' outer s, or in no orbital, as between the atoms. Most metals' empty p shells aren't projected on, so their neighbours' counts and shares take in part of that weight."], "values": {"filled_shells": {"Ni 3d": {"electrons_per_atom": 8.5, "centre_eV": -2.79, "lower_mark_eV": -4.9, "upper_mark_eV": -1.4}, "Pd 4d": {"electrons_per_atom": 8.9, "centre_eV": -3.04, "lower_mark_eV": -5.5, "upper_mark_eV": -1.0}, "Rh 4d": {"electrons_per_atom": 7.8, "centre_eV": -3.04, "lower_mark_eV": -5.9, "upper_mark_eV": -1.0}, "S 3p": {"electrons_per_atom": 4.4, "centre_eV": -4.29, "lower_mark_eV": -6.5, "upper_mark_eV": -1.1}}, "states_at_the_fermi_level_per_eV_per_atom": 0.47, "mean_states_per_eV_per_atom_in_ranges_from_the_fermi_level": {"−1.5 to 0 eV": 0.64, "−0.3 to 0 eV": 0.54, "0 to 0.3 eV": 0.37, "0 to 1.5 eV": 0.48}, "shares_at_the_fermi_level_percent": {"S 3p": 51, "Pd 4d": 20, "Rh 4d": 13, "Ni 3d": 9, "the rest": 6}, "states_at_the_fermi_level_per_eV_per_atom_of_its_element": {"Ni 3d": 0.31, "Pd 4d": 0.67, "Rh 4d": 0.43, "S 3p": 0.42}}, "structure": {"cell": {"a": 6.865, "b": 6.941, "c": 9.794}, "sites": [["Ni", "4c", 0.25, 0.25, 0.25], ["Pd", "4e", 0, 0.25, 0.6256], ["Rh", "4a", 0, 0, 0], ["S", "8h", 0, 0.0288, 0.2404], ["S", "8i", 0.229, 0.25, 0.0175]], "relaxed_in": "r²SCAN", "starting_structure": "a calculated one from the Alexandria database"}, "ground_state": {"method": "r²SCAN", "program": "our DFT code", "energy_above_hull_meV_per_atom": 39, "magnetic_order": "none"}, "notes_on_the_results": {"notes": ["Within 1.5 eV of the Fermi level the density of states, per eV and atom and averaged over about 0.1 eV, is highest (0.89) at −1.00 eV. Within 1.5 eV of the Fermi level it is lowest (0.18) at the upper end of that range."]}, "run_times": {"this_property": ["Our DFT code, r²SCAN single point with density of states (14 atoms, 7×7×7 k-mesh, 12×12×12 k-mesh for the density of states): 50 s on 16 vCPUs (AMD EPYC)."]}}